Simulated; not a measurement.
{"formula": "SrCaCe2As4", "space_group": "P2/m", "property": "spin–orbit splittings at the band edges", "method": {"name": "r²SCAN with spin–orbit coupling", "program": "dft", "known_error": "In our tests on 11 semiconductors with no atom heavier than tellurium, r²SCAN's split-off energies were typically 5% under the measured ones (in Carrier and Wei, arXiv:cond-mat/0403409), while its gaps are usually too narrow, and its spin splittings have had only one test against measurement (Sakano et al., arXiv:1205.3005)."}, "notes": ["The bands, and so the gap, were made self-consistent with spin–orbit coupling, with no atom moved.", "The crystal has an inversion, which with time reversal keeps every level twofold, so no band's spins are split.", "Coordinates of k are in the reciprocal axes of the conventional cell.", "The remaining notes are on the crystal's structure and ground state.", "r²SCAN leaves the 4f electron of trivalent Ce at the Fermi level, which can make an insulator a metal. A partly filled 4f shell has several states in r²SCAN, and a calculation can end in one that is up to 0.1 eV per atom above the lowest."], "caution": "Some of these results are doubtful; see the notes after them.", "values": {"r²SCAN_gap_without_the_coupling_eV": 0.7, "r²SCAN_gap_with_the_coupling_eV": 0.62, "valence_top_at": "Γ", "conduction_bottom_at": "zone-boundary point k = (0.5, 0, 0)", "valence_spin_splitting_meV": 0, "valence_spin_splitting_coefficient_α_eV_Å": 0, "conduction_spin_splitting_meV": 0, "conduction_spin_splitting_coefficient_α_eV_Å": 0}, "structure": {"cell": {"a": 7.357, "b": 4.269, "c": 7.393, "beta": 109.58}, "sites": [["Sr", "1a", 0, 0, 0], ["Ca", "1f", 0, 0.5, 0.5], ["Ce", "1e", 0.5, 0.5, 0], ["Ce", "1g", 0.5, 0, 0.5], ["As", "2m", 0.2709, 0, 0.7534], ["As", "2n", 0.275, 0.5, 0.2618]], "relaxed_in": "r²SCAN+rVV10", "starting_structure": "a calculated one from the Alexandria database"}, "ground_state": {"method": "r²SCAN+rVV10", "program": "dft", "energy_above_hull_meV_per_atom": 9, "magnetic_order": "none"}, "notes_on_the_results": {"notes": ["Without the coupling, the valence edge at Γ has three levels within 101 meV. With it, the second pair of levels there lies 29 meV lower than the first, and the third 127 meV lower. The closest fit to one threefold level has a split-off energy of 56 meV. That doesn't count as a value, since without the coupling another level lies only 146 meV beyond them, and may be among those pairs.", "Without the coupling, the conduction edge isn't a threefold level that lies clear of the other bands, so it gets no split-off energy.", "The remaining notes are on the crystal's structure and ground state.", "At its size, the gap in r²SCAN+rVV10 is typically 20 to 40% too narrow, by our tests, and can be under half the real one.", "Its Ce comes out tetravalent, with no moment, which is doubtful in a compound without N, O, F or Cl: in our tests Ce was trivalent in all 30 such compounds that had a gap and a measured structure, though most of their formulas ask for that. So the real crystal, if it exists, may have moments on Ce, and then a narrower gap or none, whatever the method's usual error."]}, "run_times": {"this_property": ["r²SCAN single point, 2 runs (8 atoms): 19 s (48 k-points) and 23 s (168 k-points) on 4 vCPUs (Intel Xeon).", "r²SCAN single point with band energies (8 atoms, 120 k-points, bands at 192 k-points): 14 s on 16 vCPUs (Intel Xeon).", "r²SCAN single point with band energies (8 atoms, 120 k-points, bands at 26 k-points): 25 s on 4 vCPUs (Intel Xeon).", "r²SCAN+SOC single point with band energies (8 atoms, 80 k-points, with a search for the band edges over many further k-points): 18 s on 16 vCPUs (Intel Xeon).", "Together these used 13 vCPU-minutes."]}}